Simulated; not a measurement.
{"material": "AgZn on AlGaN₂(0001)", "family": "contacts to nitride semiconductors", "design": {"semiconductor": "AlGaN2", "face": "(0001)", "contact": "AgZn"}, "name": "AgZn on AlGaN₂(0001)", "semiconductor": "AlGaN2", "semiconductor_face": "(0001)", "contact": "AgZn", "contact_structure": "relaxed from COD 9008800", "contact_space_group": "Pm-3m", "spin": "none, so any magnetic order is left out", "terminating_element": null, "segregated_element": null, "method": "Periodic cells of alternating semiconductor and contact, each with two interfaces and its own orientation of the contact, which takes the strain. The learned potential PET-MAD chose each cell's endings and arrangement. Our DFT code then relaxed all but the semiconductor's middle in r²SCAN (PAW, 480 eV). A barrier joins r²SCAN's Fermi level to the bulk's HSE06 band edges through the electrostatic potential in that middle, with spin–orbit coupling in the valence edge. It is the named face's, and the interface energy is the mean of that face's and the opposite one's. The interface energy is against the bulk semiconductor and the strained contact, whose strain energy is the learned potential's, at the chemical potentials given, which are in the middle of any range that is left free, and against the pure element for any added atoms. That with no reservoir has each cell at the potentials that favour it least, of those that the two crystals allow with the difference between the two mixed elements held as given. A relaxation has settled once its forces are under 0.12 eV/Å and the next step promises under 0.03 eV, or once they are under 0.35 eV/Å and two steps have gained under 0.03 eV.", "check_against_measurements": {"summary": "This method failed its comparison with measurements on such contacts. Against published electron barriers of 13 contacts on GaN and AlN, it was 1.16 eV off (root mean square), though studies of n-type and p-type layers differ by more than that among themselves. Within one study, the difference between two contacts was 1.00 eV off, which is worse than the 0.42 eV of predicting none. AlGaN₂, BN, most compounds and interface energies are unchecked. That comparison came before the search was made to favour stoichiometric faces, and a rerun of most of its cases was still worse than predicting none. The calculated gaps of GaN and AlN are 3.15 and 5.61 eV, against a measured 3.43 (Liu et al., MRS Proceedings) and 6.02 (Physical Review B 82, 075208, 2010). So these values are this method's, and aren't known to be a real contact's.", "properties": {}}, "notes": ["across this face the ordered alloy is a stack of pure planes, and each face is tried with only three of its four endings, so which parent compound's layer the contact meets, and a surplus of up to a plane, needn't be a preference", "on this polar face the barrier is rough, as the potential's slope in the semiconductor's middle is followed in a straight line to the face", "every interface is clean and at 0 K; the search lets the outer 3 to 4 Å of each crystal mix, which for a reactive metal can take up most or all of the contact, as that may be only 11 Å thick", "the search is short and can miss the lowest arrangement, and the barriers have no image lowering or band bending", "the k-mesh is shifted to leave out the zone's centre, so states at a band's very edge aren't sampled; a negative barrier means that the Fermi level lies in the band, and its size is rough", "VASP supplied the band edges' small steps from the k-mesh to the true extrema, and the spin–orbit shift", "the two mixed elements' chemical potentials differ as the energies of formation of AlN and GaN do, or as nearly as the contact allows", "in choosing the cells, any more or less N than a stoichiometric face has was priced at whichever end of the semiconductor's range of chemical potentials favours it least", "AlGaN₂ is an ordered crystal, which stands for the alloy with equal parts", "the search could add or remove outer atoms, so the element that meets the contact needn't be the one that usually ends this face"], "electron_barrier_eV": 1.61, "hole_barrier_eV": 2.58, "hse06_band_gap_eV": 4.18, "interface_energy_J_per_m2": 1.0, "interface_energy_with_no_reservoir_J_per_m2": 1.02, "values_are": "means over the cells", "cells_without_a_result": 0, "barrier_standard_error_eV": 0.19, "barrier_standard_error_is": "from the 0.27 eV by which such a contact's cells usually scatter", "chemical_potentials_against_the_elements_eV": {"Al": -2.6, "Ga": -0.65, "N": -0.65, "Ag": -0.03, "Zn": -0.03}, "cells": [{"contact_face": "(111)", "contact_strains_percent": [-6.3, -6.3], "area_angstrom2": 60.0, "formula": "Ag24Al28Ga35N63Zn29", "electron_barrier_eV": 1.65, "hole_barrier_eV": 2.53, "interface_energy_J_per_m2": 0.94, "rough_electron_barrier_at_the_opposite_face_eV": 2.22, "k_mesh": [4, 4, 1], "largest_force_eV_per_angstrom": 0.064, "relaxation_settled": true, "thickest_mixed_layer_angstrom": 0.0, "contact_atoms": 53, "contact_atoms_over_3.6_angstrom_from_the_semiconductors": 37, "structure_from_the_learned_potential": {"lattice_angstrom": [[-1.573, 8.172, 0.0], [-6.291, -5.448, 0.0], [-1.06, -3.55, 37.695]], "species": ["Ag", "Ag", "Zn", "Ag", "Ag", "Zn", "Zn", "Ag", "Ag", "Ag", "Ag", "Zn", "Zn", "Zn", "Zn", "Zn", "Zn", "N", "N", "N", "N", "N", "N", "N", "Ga", "Ga", "Ga", "Ga", "Ga", "Ga", "Ga", "N", "N", "N", "N", "N", "N", "N", "Al", "Al", "Al", "Al", "Al", "Al", "Al", "N", "N", "N", "N", "N", "N", "N", "Ga", "Ga", "Ga", "Ga", "Ga", "Ga", "Ga", "N", "N", "N", "N", "N", "N", "N", "Al", "Al", "Al", "Al", "Al", "Al", "Al", "N", "N", "N", "N", "N", "N", "N", "Ga", "Ga", "Ga", "Ga", "Ga", "Ga", "Ga", "N", "N", "N", "N", "N", "N", "N", "Al", "Al", "Al", "Al", "Al", "Al", "Al", "N", "N", "N", "N", "N", "N", "N", "Ga", "Ga", "Ga", "Ga", "Ga", "Ga", "Ga", "N", "N", "N", "N", "N", "N", "N", "Al", "Al", "Al", "Al", "Al", "Al", "Al", "N", "N", "N", "N", "N", "N", "N", "Ga", "Ga", "Ga", "Ga", "Ga", "Ga", "Ga", "Zn", "Ag", "Zn", "Ag", "Zn", "Zn", "Ag", "Ag", "Zn", "Ag", "Zn", "Zn", "Zn", "Ag", "Ag", "Ag", "Zn", "Zn", "Zn", "Zn", "Ag", "Ag", "Ag", "Ag", "Zn", "Zn", "Zn", "Zn", "Ag", "Ag", "Ag", "Ag", "Zn", "Zn", "Zn", "Zn"], "cartesian_positions_angstrom": [[-4.64, 3.732, -16.562], [-3.625, -0.267, -16.015], [-1.996, 6.865, -14.544], [-1.186, 1.182, -14.439], [-1.947, 4.224, -14.739], [-5.587, -1.874, -14.565], [-5.91, 0.917, -15.335], [-6.296, 3.477, -14.305], [-3.789, 2.005, -14.274], [-2.944, -2.363, -14.305], [-6.358, 0.083, -12.79], [-3.074, -0.033, -12.592], [-0.033, 0.03, -12.387], [-1.692, 2.791, -12.461], [-2.896, 5.427, -12.398], [-4.646, -2.74, -12.395], [-4.98, 2.757, -12.262], [-0.012, -0.001, -10.468], [-3.141, -0.008, -10.595], [-3.136, 5.437, -10.484], [-1.575, 2.725, -10.523], [-4.717, -2.728, -10.483], [-4.731, 2.728, -10.394], [-6.297, 0.012, -10.535], [-1.596, -0.91, -9.857], [-6.297, -3.626, -9.847], [-3.137, 1.794, -9.872], [-4.71, 4.555, -9.817], [-4.728, -0.88, -9.902], [-1.543, 4.542, -9.852], [-6.313, 1.783, -9.818], [-1.586, -0.909, -7.9], [-6.291, -3.631, -7.894], [-3.142, 1.81, -7.908], [-4.716, 4.547, -7.877], [-4.716, -0.903, -7.918], [-1.573, 4.536, -7.89], [-6.296, 1.812, -7.872], [-4.718, 2.722, -7.321], [-0.007, -0.003, -7.318], [-3.153, 0.0, -7.318], [-3.141, 5.45, -7.31], [-4.72, -2.715, -7.321], [-6.289, -0.005, -7.315], [-1.575, 2.722, -7.318], [-4.724, -2.722, -5.43], [-6.288, -0.004, -5.425], [-3.149, 0.001, -5.428], [-4.719, 2.723, -5.427], [-0.006, 0.003, -5.426], [-1.577, 2.724, -5.427], [-3.144, 5.451, -5.42], [-6.294, -3.631, -4.759], [-1.572, 4.54, -4.758], [-4.718, -0.909, -4.756], [-6.294, 1.816, -4.763], [-1.575, -0.905, -4.757], [-3.148, 1.817, -4.759], [-4.721, 4.542, -4.762], [-6.291, -3.632, -2.798], [-1.573, 4.54, -2.798], [-4.718, -0.908, -2.798], [-6.291, 1.816, -2.798], [-1.573, -0.908, -2.798], [-3.145, 1.816, -2.798], [-4.718, 4.54, -2.798], [-4.718, -2.724, -2.226], [-6.291, 0.0, -2.226], [-3.145, 0.0, -2.226], [-4.718, 2.724, -2.226], [0.0, 0.0, -2.226], [-1.573, 2.724, -2.226], [-3.145, 5.448, -2.226], [-4.718, -2.724, -0.334], [-6.291, 0.0, -0.334], [-3.145, 0.0, -0.334], [-4.718, 2.724, -0.334], [0.0, 0.0, -0.334], [-1.573, 2.724, -0.334], [-3.145, 5.448, -0.334], [-6.291, -3.632, 0.334], [-1.573, 4.54, 0.334], [-4.718, -0.908, 0.334], [-6.291, 1.816, 0.334], [-1.573, -0.908, 0.334], [-3.145, 1.816, 0.334], [-4.718, 4.54, 0.334], [-6.291, -3.632, 2.3], [-1.573, 4.54, 2.3], [-4.718, -0.908, 2.3], [-6.291, 1.816, 2.3], [-1.573, -0.908, 2.3], [-3.145, 1.816, 2.3], [-4.718, 4.54, 2.3], [-4.718, -2.724, 2.872], [-6.291, 0.0, 2.872], [-3.145, 0.0, 2.872], [-4.718, 2.724, 2.872], [0.0, 0.0, 2.872], [-1.573, 2.724, 2.872], [-3.145, 5.448, 2.872], [-4.722, -2.723, 4.77], [-6.296, -0.001, 4.771], [-3.149, 0.003, 4.77], [-4.722, 2.725, 4.772], [-0.004, 0.003, 4.774], [-1.58, 2.723, 4.773], [-3.148, 5.449, 4.774], [-6.295, -3.628, 5.423], [-1.577, 4.54, 5.422], [-4.72, -0.907, 5.42], [-6.293, 1.817, 5.425], [-1.577, -0.906, 5.424], [-3.15, 1.817, 5.426], [-4.722, 4.54, 5.424], [-3.152, 1.815, 7.401], [-1.58, 4.542, 7.396], [-4.723, 4.532, 7.4], [-6.294, -3.628, 7.399], [-6.294, 1.813, 7.406], [-1.579, -0.902, 7.403], [-4.722, -0.91, 7.399], [-3.155, 0.002, 7.956], [-6.294, -0.002, 7.946], [-4.718, -2.726, 7.949], [-1.581, 2.725, 7.949], [-4.721, 2.719, 7.964], [-6.293, -5.444, 7.949], [-3.155, 5.452, 7.942], [-1.593, 2.73, 9.861], [-3.163, -0.0, 9.871], [-4.721, 2.718, 9.883], [-4.718, -2.736, 9.862], [-6.296, 0.003, 9.863], [-3.164, 5.455, 9.85], [-6.294, -5.442, 9.86], [-4.73, -0.927, 10.541], [-1.588, -0.897, 10.514], [-6.308, -3.629, 10.52], [-3.144, 1.811, 10.569], [-6.299, 1.818, 10.551], [-1.592, 4.558, 10.505], [-4.717, 4.534, 10.544], [-6.504, 2.763, 13.07], [-3.894, 1.74, 13.152], [-1.89, 3.68, 12.996], [-5.605, -2.656, 12.916], [-6.104, 0.058, 12.802], [-1.372, 0.942, 13.044], [-0.758, -1.692, 12.903], [-4.433, 4.522, 13.218], [-3.421, -0.94, 13.038], [0.154, 1.122, 15.259], [-1.389, 5.297, 15.185], [-5.115, 2.738, 15.466], [-4.146, -2.488, 15.217], [-2.23, 2.739, 15.452], [-5.038, 0.029, 15.22], [-1.82, -0.923, 15.384], [-3.639, 4.808, 16.413], [-1.018, 7.243, 16.901], [-3.17, 0.772, 16.793], [0.056, 3.558, 16.701], [-1.001, 1.483, 18.017], [-3.651, -1.561, 17.705], [-1.672, 4.871, 18.255], [-4.038, 2.794, 18.041], [-2.071, 3.153, 20.208], [-5.509, 0.349, 18.163], [-1.329, -1.038, 18.865], [-4.649, -3.967, 17.53], [-0.348, 7.885, 19.518], [-4.176, 4.887, 19.748], [0.575, 3.251, 19.597], [-3.292, 0.635, 19.594], [-0.907, 0.786, 20.761], [-3.456, -1.351, 21.162], [-2.097, 6.049, 21.069], [-4.397, 2.53, 21.047]]}, "structure_relaxed_in_r2scan": {"lattice_angstrom": [[-1.573, 8.172, 0.0], [-6.291, -5.448, 0.0], [-0.928, -3.602, 37.454]], "species": ["Ag", "Ag", "Zn", "Ag", "Ag", "Zn", "Zn", "Ag", "Ag", "Ag", "Ag", "Zn", "Zn", "Zn", "Zn", "Zn", "Zn", "N", "N", "N", "N", "N", "N", "N", "Ga", "Ga", "Ga", "Ga", "Ga", "Ga", "Ga", "N", "N", "N", "N", "N", "N", "N", "Al", "Al", "Al", "Al", "Al", "Al", "Al", "N", "N", "N", "N", "N", "N", "N", "Ga", "Ga", "Ga", "Ga", "Ga", "Ga", "Ga", "N", "N", "N", "N", "N", "N", "N", "Al", "Al", "Al", "Al", "Al", "Al", "Al", "N", "N", "N", "N", "N", "N", "N", "Ga", "Ga", "Ga", "Ga", "Ga", "Ga", "Ga", "N", "N", "N", "N", "N", "N", "N", "Al", "Al", "Al", "Al", "Al", "Al", "Al", "N", "N", "N", "N", "N", "N", "N", "Ga", "Ga", "Ga", "Ga", "Ga", "Ga", "Ga", "N", "N", "N", "N", "N", "N", "N", "Al", "Al", "Al", "Al", "Al", "Al", "Al", "N", "N", "N", "N", "N", "N", "N", "Ga", "Ga", "Ga", "Ga", "Ga", "Ga", "Ga", "Zn", "Ag", "Zn", "Ag", "Zn", "Zn", "Ag", "Ag", "Zn", "Ag", "Zn", "Zn", "Zn", "Ag", "Ag", "Ag", "Zn", "Zn", "Zn", "Zn", "Ag", "Ag", "Ag", "Ag", "Zn", "Zn", "Zn", "Zn", "Ag", "Ag", "Ag", "Ag", "Zn", "Zn", "Zn", "Zn"], "cartesian_positions_angstrom": [[-4.763, 3.591, -16.731], [-3.261, -0.385, -15.33], [-2.124, 6.849, -14.49], [-1.106, 1.335, -14.339], [-1.718, 4.237, -14.827], [-5.403, -2.053, -14.677], [-5.764, 0.664, -15.118], [-6.377, 3.191, -14.402], [-3.721, 2.208, -14.33], [-2.87, -2.983, -14.28], [-6.259, -0.176, -12.709], [-3.115, 0.195, -12.582], [-0.078, -0.095, -12.369], [-1.812, 2.934, -12.437], [-2.765, 5.599, -12.369], [-4.69, -2.719, -12.424], [-4.979, 2.811, -12.291], [-0.014, 0.017, -10.459], [-3.149, 0.019, -10.598], [-3.138, 5.459, -10.472], [-1.595, 2.754, -10.511], [-4.723, -2.711, -10.503], [-4.745, 2.74, -10.41], [-6.302, 0.014, -10.484], [-1.606, -0.887, -9.859], [-6.309, -3.604, -9.872], [-3.152, 1.816, -9.87], [-4.718, 4.569, -9.84], [-4.724, -0.874, -9.902], [-1.559, 4.557, -9.826], [-6.317, 1.802, -9.824], [-1.587, -0.895, -7.892], [-6.299, -3.616, -7.898], [-3.15, 1.817, -7.897], [-4.722, 4.556, -7.879], [-4.716, -0.896, -7.908], [-1.578, 4.546, -7.866], [-6.304, 1.821, -7.863], [-4.724, 2.732, -7.324], [-0.01, 0.014, -7.32], [-3.155, 0.007, -7.315], [-3.15, 5.46, -7.313], [-4.724, -2.708, -7.325], [-6.29, 0.003, -7.315], [-1.58, 2.728, -7.316], [-4.723, -2.718, -5.426], [-6.29, 0.002, -5.418], [-3.15, 0.005, -5.42], [-4.719, 2.729, -5.425], [-0.006, 0.007, -5.423], [-1.577, 2.726, -5.42], [-3.148, 5.456, -5.418], [-6.294, -3.627, -4.763], [-1.575, 4.544, -4.764], [-4.72, -0.905, -4.76], [-6.294, 1.821, -4.767], [-1.576, -0.902, -4.761], [-3.15, 1.82, -4.761], [-4.722, 4.545, -4.765], [-6.291, -3.632, -2.798], [-1.573, 4.54, -2.798], [-4.718, -0.908, -2.798], [-6.291, 1.816, -2.798], [-1.573, -0.908, -2.798], [-3.145, 1.816, -2.798], [-4.718, 4.54, -2.798], [-4.718, -2.724, -2.226], [-6.291, 0.0, -2.226], [-3.145, 0.0, -2.226], [-4.718, 2.724, -2.226], [0.0, 0.0, -2.226], [-1.573, 2.724, -2.226], [-3.145, 5.448, -2.226], [-4.718, -2.724, -0.334], [-6.291, 0.0, -0.334], [-3.145, 0.0, -0.334], [-4.718, 2.724, -0.334], [0.0, 0.0, -0.334], [-1.573, 2.724, -0.334], [-3.145, 5.448, -0.334], [-6.291, -3.632, 0.334], [-1.573, 4.54, 0.334], [-4.718, -0.908, 0.334], [-6.291, 1.816, 0.334], [-1.573, -0.908, 0.334], [-3.145, 1.816, 0.334], [-4.718, 4.54, 0.334], [-6.291, -3.632, 2.3], [-1.573, 4.54, 2.3], [-4.718, -0.908, 2.3], [-6.291, 1.816, 2.3], [-1.573, -0.908, 2.3], [-3.145, 1.816, 2.3], [-4.718, 4.54, 2.3], [-4.718, -2.724, 2.872], [-6.291, 0.0, 2.872], [-3.145, 0.0, 2.872], [-4.718, 2.724, 2.872], [0.0, 0.0, 2.872], [-1.573, 2.724, 2.872], [-3.145, 5.448, 2.872], [-4.732, -2.723, 4.767], [-6.304, 0.003, 4.768], [-3.16, 0.004, 4.767], [-4.733, 2.724, 4.765], [-0.012, 0.001, 4.769], [-1.59, 2.727, 4.768], [-3.162, 5.449, 4.768], [-6.308, -3.629, 5.425], [-1.588, 4.544, 5.426], [-4.733, -0.906, 5.426], [-6.303, 1.819, 5.433], [-1.589, -0.905, 5.425], [-3.165, 1.819, 5.431], [-4.735, 4.537, 5.429], [-3.184, 1.823, 7.396], [-1.605, 4.549, 7.391], [-4.753, 4.534, 7.394], [-6.328, -3.625, 7.387], [-6.317, 1.821, 7.4], [-1.606, -0.902, 7.389], [-4.749, -0.906, 7.388], [-3.182, 0.007, 7.962], [-6.32, 0.003, 7.962], [-4.752, -2.722, 7.958], [-1.613, 2.732, 7.958], [-4.751, 2.726, 7.999], [-6.323, -5.441, 7.953], [-3.187, 5.452, 7.953], [-1.632, 2.74, 9.853], [-3.194, 0.012, 9.857], [-4.761, 2.719, 9.923], [-4.761, -2.725, 9.848], [-6.331, -0.001, 9.861], [-3.213, 5.453, 9.844], [-6.331, -5.436, 9.846], [-4.756, -0.918, 10.572], [-1.623, -0.895, 10.528], [-6.352, -3.62, 10.536], [-3.17, 1.811, 10.61], [-6.355, 1.806, 10.58], [-1.634, 4.56, 10.527], [-4.773, 4.55, 10.602], [-6.325, 2.598, 13.164], [-3.661, 1.73, 13.257], [-1.679, 3.563, 13.018], [-5.442, -2.861, 12.874], [-5.771, -0.092, 12.917], [-1.216, 0.808, 12.93], [-0.449, -1.876, 12.729], [-4.303, 4.53, 13.249], [-3.305, -0.981, 12.956], [0.096, 1.176, 15.24], [-1.236, 5.22, 15.129], [-5.064, 2.958, 15.366], [-4.056, -2.347, 15.194], [-2.215, 2.811, 15.526], [-4.911, 0.251, 15.398], [-1.612, -1.077, 15.113], [-3.562, 4.906, 16.514], [-0.801, 7.253, 16.669], [-2.704, 0.558, 16.715], [0.174, 3.592, 16.59], [-0.968, 1.811, 18.106], [-3.69, -1.585, 17.824], [-1.539, 4.774, 18.304], [-4.016, 2.619, 17.789], [-1.9, 3.285, 20.48], [-5.454, 0.353, 18.056], [-1.172, -1.008, 18.456], [-4.606, -3.974, 17.431], [-0.229, 7.884, 19.415], [-4.095, 4.688, 19.58], [0.893, 2.764, 19.882], [-3.176, 0.632, 19.469], [-0.811, 0.699, 20.562], [-3.228, -1.432, 20.899], [-2.071, 6.142, 20.804], [-4.291, 2.391, 20.893]]}}, {"contact_face": "(111)", "contact_strains_percent": [-6.3, -6.3], "area_angstrom2": 60.0, "formula": "Ag23Al28Ga35N63Zn28", "electron_barrier_eV": 1.56, "hole_barrier_eV": 2.63, "interface_energy_J_per_m2": 1.05, "rough_electron_barrier_at_the_opposite_face_eV": 2.45, "k_mesh": [4, 4, 1], "largest_force_eV_per_angstrom": 0.098, "relaxation_settled": true, "thickest_mixed_layer_angstrom": 0.0, "contact_atoms": 51, "contact_atoms_over_3.6_angstrom_from_the_semiconductors": 35, "structure_from_the_learned_potential": {"lattice_angstrom": [[-1.573, 8.172, 0.0], [-6.291, -5.448, 0.0], [0.101, 3.441, 37.074]], "species": ["Ag", "Ag", "Ag", "Zn", "Zn", "Ag", "Zn", "Ag", "Ag", "Ag", "Zn", "Zn", "Zn", "Zn", "Zn", "N", "N", "N", "N", "N", "N", "N", "Ga", "Ga", "Ga", "Ga", "Ga", "Ga", "Ga", "N", "N", "N", "N", "N", "N", "N", "Al", "Al", "Al", "Al", "Al", "Al", "Al", "N", "N", "N", "N", "N", "N", "N", "Ga", "Ga", "Ga", "Ga", "Ga", "Ga", "Ga", "N", "N", "N", "N", "N", "N", "N", "Al", "Al", "Al", "Al", "Al", "Al", "Al", "N", "N", "N", "N", "N", "N", "N", "Ga", "Ga", "Ga", "Ga", "Ga", "Ga", "Ga", "N", "N", "N", "N", "N", "N", "N", "Al", "Al", "Al", "Al", "Al", "Al", "Al", "N", "N", "N", "N", "N", "N", "N", "Ga", "Ga", "Ga", "Ga", "Ga", "Ga", "Ga", "N", "N", "N", "N", "N", "N", "N", "Al", "Al", "Al", "Al", "Al", "Al", "Al", "N", "N", "N", "N", "N", "N", "N", "Ga", "Ga", "Ga", "Ga", "Ga", "Ga", "Ga", "Ag", "Ag", "Zn", "Zn", "Zn", "Zn", "Zn", "Ag", "Ag", "Zn", "Ag", "Zn", "Zn", "Ag", "Ag", "Ag", "Zn", "Zn", "Zn", "Zn", "Ag", "Ag", "Ag", "Ag", "Zn", "Zn", "Zn", "Zn", "Ag", "Ag", "Ag", "Ag", "Zn", "Zn", "Zn", "Zn"], "cartesian_positions_angstrom": [[-3.225, -2.567, -15.722], [-6.917, -1.223, -14.922], [-3.916, 1.318, -14.575], [-1.645, -0.208, -14.52], [-6.721, 1.547, -14.394], [-5.751, -3.86, -14.452], [-3.214, 3.812, -14.547], [-4.463, -1.216, -13.816], [-1.595, 2.619, -12.751], [-3.238, 5.755, -12.784], [-4.504, 2.829, -12.479], [-0.038, -0.035, -12.428], [-6.434, -0.019, -12.453], [-2.903, 0.154, -12.336], [-4.814, -3.114, -12.251], [-4.716, 2.732, -10.545], [-6.293, -0.004, -10.534], [-0.003, -0.001, -10.492], [-3.139, 0.013, -10.449], [-3.151, 5.461, -10.535], [-1.574, 2.712, -10.511], [-4.724, -2.75, -10.401], [-4.723, -0.907, -9.874], [-1.595, 4.531, -9.906], [-3.137, 1.84, -9.843], [-6.282, 1.817, -9.879], [-4.68, 4.545, -9.843], [-6.332, -3.637, -9.815], [-1.567, -0.934, -9.835], [-4.72, -0.906, -7.907], [-6.287, 1.816, -7.914], [-3.151, 1.82, -7.885], [-1.572, 4.54, -7.913], [-4.711, 4.534, -7.884], [-1.57, -0.91, -7.879], [-6.298, -3.638, -7.867], [-4.717, -2.723, -7.328], [-6.293, -0.002, -7.335], [-3.148, 0.0, -7.324], [-1.577, 2.731, -7.316], [-3.138, 5.443, -7.317], [0.002, -0.006, -7.313], [-4.721, 2.723, -7.313], [-4.718, -2.722, -5.431], [-6.293, 0.0, -5.436], [-3.147, 0.001, -5.429], [-4.722, 2.723, -5.421], [0.001, -0.002, -5.422], [-1.576, 2.727, -5.423], [-3.145, 5.447, -5.423], [-6.29, -3.63, -4.764], [-1.572, 4.542, -4.76], [-4.72, -0.907, -4.765], [-6.292, 1.812, -4.759], [-1.575, -0.908, -4.762], [-3.146, 1.816, -4.761], [-4.72, 4.541, -4.762], [-6.291, -3.632, -2.798], [-1.573, 4.54, -2.798], [-4.718, -0.908, -2.798], [-6.291, 1.816, -2.798], [-1.573, -0.908, -2.798], [-3.145, 1.816, -2.798], [-4.718, 4.54, -2.798], [-4.718, -2.724, -2.226], [-6.291, 0.0, -2.226], [-3.145, 0.0, -2.226], [-4.718, 2.724, -2.226], [0.0, 0.0, -2.226], [-1.573, 2.724, -2.226], [-3.145, 5.448, -2.226], [-4.718, -2.724, -0.334], [-6.291, 0.0, -0.334], [-3.145, 0.0, -0.334], [-4.718, 2.724, -0.334], [0.0, 0.0, -0.334], [-1.573, 2.724, -0.334], [-3.145, 5.448, -0.334], [-6.291, -3.632, 0.334], [-1.573, 4.54, 0.334], [-4.718, -0.908, 0.334], [-6.291, 1.816, 0.334], [-1.573, -0.908, 0.334], [-3.145, 1.816, 0.334], [-4.718, 4.54, 0.334], [-6.291, -3.632, 2.3], [-1.573, 4.54, 2.3], [-4.718, -0.908, 2.3], [-6.291, 1.816, 2.3], [-1.573, -0.908, 2.3], [-3.145, 1.816, 2.3], [-4.718, 4.54, 2.3], [-4.718, -2.724, 2.872], [-6.291, 0.0, 2.872], [-3.145, 0.0, 2.872], [-4.718, 2.724, 2.872], [0.0, 0.0, 2.872], [-1.573, 2.724, 2.872], [-3.145, 5.448, 2.872], [-4.718, -2.721, 4.774], [-6.291, 0.001, 4.773], [-3.147, 0.0, 4.772], [-4.72, 2.724, 4.773], [-0.001, 0.0, 4.772], [-1.574, 2.724, 4.773], [-3.145, 5.449, 4.772], [-6.291, -3.632, 5.421], [-1.572, 4.541, 5.424], [-4.719, -0.905, 5.425], [-6.292, 1.817, 5.425], [-1.574, -0.906, 5.423], [-3.147, 1.816, 5.424], [-4.717, 4.541, 5.423], [-6.288, -3.634, 7.396], [-3.146, 1.816, 7.4], [-1.573, -0.905, 7.399], [-6.292, 1.815, 7.404], [-1.572, 4.54, 7.4], [-4.72, -0.904, 7.405], [-4.714, 4.538, 7.4], [-1.57, 2.722, 7.946], [-4.715, -2.724, 7.943], [-7.864, 2.724, 7.953], [-4.719, 2.721, 7.955], [-3.143, 5.452, 7.952], [-6.296, 0.002, 7.957], [-3.144, 0.003, 7.958], [-1.567, 2.715, 9.852], [-4.711, -2.722, 9.85], [-1.577, 8.172, 9.869], [-4.726, 2.719, 9.871], [-3.139, 5.46, 9.861], [-6.305, 0.004, 9.878], [-3.148, 0.005, 9.872], [-4.702, 4.541, 10.528], [-6.279, -3.626, 10.52], [-1.578, 4.528, 10.532], [-4.723, -0.911, 10.506], [-6.302, 1.821, 10.554], [-3.149, 1.826, 10.547], [-1.578, -0.899, 10.559], [-7.365, 3.252, 12.914], [-2.737, 4.019, 12.877], [-4.9, 2.108, 12.985], [-6.488, -2.336, 13.026], [-2.38, 1.306, 13.035], [-5.32, 4.988, 12.992], [-6.982, 0.437, 13.125], [-4.467, -0.564, 13.094], [-3.234, 6.901, 13.217], [-0.906, 1.515, 15.115], [-4.403, 3.596, 15.147], [-2.332, 5.295, 15.279], [-3.425, -1.864, 15.201], [-6.86, 2.029, 15.523], [-3.587, 0.899, 15.55], [-6.142, -1.134, 15.43], [-4.963, -3.502, 16.289], [-1.564, -0.722, 16.428], [-5.541, 0.64, 17.347], [-2.298, 3.086, 16.822], [-1.848, 5.568, 17.934], [-4.861, 3.2, 17.86], [-0.565, 1.114, 17.883], [-3.644, -1.613, 17.868], [-6.874, 2.076, 19.325], [-3.814, 4.935, 19.624], [-6.273, -1.812, 18.038], [-3.221, 1.058, 18.447], [-1.924, 3.049, 19.773], [-5.381, -0.099, 19.86], [-1.59, -0.749, 19.703], [-4.919, -3.447, 19.785], [-1.558, 5.453, 20.99], [-4.684, 2.754, 20.534], [-0.615, 1.241, 21.234], [-3.69, -1.64, 21.183]]}, "structure_relaxed_in_r2scan": {"lattice_angstrom": [[-1.573, 8.172, 0.0], [-6.291, -5.448, 0.0], [0.156, 3.49, 37.026]], "species": ["Ag", "Ag", "Ag", "Zn", "Zn", "Ag", "Zn", "Ag", "Ag", "Ag", "Zn", "Zn", "Zn", "Zn", "Zn", "N", "N", "N", "N", "N", "N", "N", "Ga", "Ga", "Ga", "Ga", "Ga", "Ga", "Ga", "N", "N", "N", "N", "N", "N", "N", "Al", "Al", "Al", "Al", "Al", "Al", "Al", "N", "N", "N", "N", "N", "N", "N", "Ga", "Ga", "Ga", "Ga", "Ga", "Ga", "Ga", "N", "N", "N", "N", "N", "N", "N", "Al", "Al", "Al", "Al", "Al", "Al", "Al", "N", "N", "N", "N", "N", "N", "N", "Ga", "Ga", "Ga", "Ga", "Ga", "Ga", "Ga", "N", "N", "N", "N", "N", "N", "N", "Al", "Al", "Al", "Al", "Al", "Al", "Al", "N", "N", "N", "N", "N", "N", "N", "Ga", "Ga", "Ga", "Ga", "Ga", "Ga", "Ga", "N", "N", "N", "N", "N", "N", "N", "Al", "Al", "Al", "Al", "Al", "Al", "Al", "N", "N", "N", "N", "N", "N", "N", "Ga", "Ga", "Ga", "Ga", "Ga", "Ga", "Ga", "Ag", "Ag", "Zn", "Zn", "Zn", "Zn", "Zn", "Ag", "Ag", "Zn", "Ag", "Zn", "Zn", "Ag", "Ag", "Ag", "Zn", "Zn", "Zn", "Zn", "Ag", "Ag", "Ag", "Ag", "Zn", "Zn", "Zn", "Zn", "Ag", "Ag", "Ag", "Ag", "Zn", "Zn", "Zn", "Zn"], "cartesian_positions_angstrom": [[-3.252, -2.582, -15.757], [-6.9, -1.222, -14.869], [-4.024, 1.264, -14.49], [-1.695, -0.27, -14.538], [-6.837, 1.546, -14.433], [-5.796, -3.856, -14.456], [-3.222, 3.755, -14.592], [-4.429, -1.296, -13.772], [-1.607, 2.619, -12.739], [-3.289, 5.661, -12.773], [-4.37, 2.971, -12.444], [-0.064, -0.104, -12.439], [-6.356, 0.12, -12.464], [-2.834, 0.097, -12.325], [-4.886, -3.198, -12.216], [-4.709, 2.75, -10.54], [-6.283, 0.007, -10.543], [0.0, 0.005, -10.5], [-3.132, 0.017, -10.446], [-3.15, 5.468, -10.517], [-1.574, 2.714, -10.502], [-4.724, -2.747, -10.39], [-4.721, -0.902, -9.877], [-1.585, 4.539, -9.918], [-3.139, 1.842, -9.841], [-6.276, 1.828, -9.886], [-4.681, 4.555, -9.828], [-6.334, -3.636, -9.806], [-1.561, -0.926, -9.828], [-4.718, -0.903, -7.902], [-6.285, 1.822, -7.912], [-3.151, 1.824, -7.879], [-1.568, 4.544, -7.914], [-4.709, 4.538, -7.869], [-1.567, -0.907, -7.87], [-6.299, -3.638, -7.858], [-4.717, -2.719, -7.322], [-6.291, 0.001, -7.334], [-3.147, 0.003, -7.319], [-1.577, 2.736, -7.314], [-3.134, 5.445, -7.314], [0.005, -0.004, -7.306], [-4.719, 2.725, -7.308], [-4.717, -2.721, -5.424], [-6.291, 0.002, -5.432], [-3.145, 0.002, -5.422], [-4.721, 2.723, -5.416], [0.004, -0.002, -5.415], [-1.574, 2.728, -5.418], [-3.142, 5.448, -5.419], [-6.29, -3.63, -4.764], [-1.57, 4.542, -4.76], [-4.719, -0.906, -4.764], [-6.29, 1.813, -4.757], [-1.573, -0.908, -4.762], [-3.145, 1.817, -4.76], [-4.718, 4.542, -4.762], [-6.291, -3.632, -2.798], [-1.573, 4.54, -2.798], [-4.718, -0.908, -2.798], [-6.291, 1.816, -2.798], [-1.573, -0.908, -2.798], [-3.145, 1.816, -2.798], [-4.718, 4.54, -2.798], [-4.718, -2.724, -2.226], [-6.291, 0.0, -2.226], [-3.145, 0.0, -2.226], [-4.718, 2.724, -2.226], [0.0, 0.0, -2.226], [-1.573, 2.724, -2.226], [-3.145, 5.448, -2.226], [-4.718, -2.724, -0.334], [-6.291, 0.0, -0.334], [-3.145, 0.0, -0.334], [-4.718, 2.724, -0.334], [0.0, 0.0, -0.334], [-1.573, 2.724, -0.334], [-3.145, 5.448, -0.334], [-6.291, -3.632, 0.334], [-1.573, 4.54, 0.334], [-4.718, -0.908, 0.334], [-6.291, 1.816, 0.334], [-1.573, -0.908, 0.334], [-3.145, 1.816, 0.334], [-4.718, 4.54, 0.334], [-6.291, -3.632, 2.3], [-1.573, 4.54, 2.3], [-4.718, -0.908, 2.3], [-6.291, 1.816, 2.3], [-1.573, -0.908, 2.3], [-3.145, 1.816, 2.3], [-4.718, 4.54, 2.3], [-4.718, -2.724, 2.872], [-6.291, 0.0, 2.872], [-3.145, 0.0, 2.872], [-4.718, 2.724, 2.872], [0.0, 0.0, 2.872], [-1.573, 2.724, 2.872], [-3.145, 5.448, 2.872], [-4.711, -2.719, 4.773], [-6.285, 0.005, 4.773], [-3.141, 0.004, 4.771], [-4.713, 2.728, 4.772], [0.006, 0.003, 4.771], [-1.568, 2.728, 4.771], [-3.14, 5.453, 4.771], [-6.284, -3.627, 5.423], [-1.568, 4.545, 5.425], [-4.712, -0.902, 5.429], [-6.284, 1.822, 5.429], [-1.568, -0.902, 5.427], [-3.141, 1.82, 5.429], [-4.71, 4.543, 5.428], [-6.276, -3.622, 7.391], [-3.134, 1.824, 7.399], [-1.562, -0.893, 7.396], [-6.278, 1.828, 7.403], [-1.563, 4.55, 7.393], [-4.707, -0.895, 7.404], [-4.7, 4.547, 7.399], [-1.558, 2.733, 7.956], [-4.7, -2.717, 7.953], [-7.853, 2.738, 7.96], [-4.701, 2.732, 7.972], [-3.13, 5.466, 7.967], [-6.286, 0.011, 7.958], [-3.13, 0.013, 7.973], [-1.546, 2.731, 9.847], [-4.684, -2.71, 9.849], [-1.555, 8.192, 9.867], [-4.693, 2.736, 9.882], [-3.114, 5.484, 9.862], [-6.288, 0.016, 9.868], [-3.128, 0.016, 9.883], [-4.671, 4.564, 10.571], [-6.255, -3.601, 10.544], [-1.56, 4.539, 10.567], [-4.708, -0.896, 10.495], [-6.274, 1.833, 10.535], [-3.111, 1.84, 10.596], [-1.551, -0.881, 10.602], [-7.442, 3.202, 12.879], [-2.783, 3.947, 12.857], [-5.004, 2.01, 12.987], [-6.502, -2.399, 12.998], [-2.454, 1.246, 13.046], [-5.338, 4.904, 13.004], [-7.066, 0.297, 13.089], [-4.512, -0.621, 13.163], [-3.258, 6.869, 13.226], [-0.972, 1.502, 15.119], [-4.434, 3.499, 15.12], [-2.409, 5.296, 15.284], [-3.36, -1.919, 15.19], [-6.93, 1.995, 15.433], [-3.577, 0.857, 15.544], [-6.244, -1.178, 15.436], [-5.007, -3.521, 16.156], [-1.552, -0.715, 16.517], [-5.572, 0.665, 17.258], [-2.317, 3.104, 16.786], [-1.845, 5.522, 17.956], [-4.925, 3.234, 17.817], [-0.537, 1.167, 17.902], [-3.69, -1.657, 17.799], [-6.947, 2.096, 19.342], [-3.814, 4.912, 19.644], [-6.273, -1.782, 18.064], [-3.221, 1.09, 18.345], [-1.943, 3.07, 19.774], [-5.361, -0.024, 19.815], [-1.669, -0.765, 19.596], [-4.877, -3.42, 19.78], [-1.57, 5.487, 20.987], [-4.698, 2.71, 20.451], [-0.592, 1.18, 21.112], [-3.684, -1.6, 21.178]]}}], "run_times": ["structure search with the learned potential PET-MAD, 2 runs (177 to 179 atoms): 1,167 to 1,215 s each on 16 vCPUs (AMD EPYC).", "r²SCAN relaxation in our DFT code, 2 runs (177 to 179 atoms): 231 to 705 s each on 16 vCPUs (Intel Xeon).", "r²SCAN single point in our DFT code (179 atoms): 1,776 s on 16 vCPUs (Intel Xeon).", "r²SCAN single point in our DFT code (177 atoms): 514 s on 16 vCPUs (Intel Xeon)."]}